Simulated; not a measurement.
{"material": "amorphous Sc₀.₈Zr₀.₂O₀.₉₇N₀.₄₂ on 4H-SiC", "family": "amorphous insulators on GaN and silicon carbide", "design": {"channel": "4H-SiC", "host": "Sc", "guest": "Zr", "share": 0.2, "nitrogen": 0.3}, "what": "one cell of amorphous Sc₀.₈Zr₀.₂O₀.₉₇N₀.₄₂", "formula": "Sc36Zr9N18O45", "method": "Quenched from the melt with the learned potential PET-MAD, which also gave the vibrations, and relaxed with its cell in r²SCAN (our DFT code). The gap with vibrations is from one snapshot, so its difference from the gap at rest is noisy. A gap is at Γ. It passes over one filled level for every 20 anions, and up to as many empty ones that are spread over fewer than ten atoms. The optical permittivity is from r²SCAN in VASP.", "check_against_measurements": {"summary": "Barriers for holes were compared with 18 photoemission values from three groups, mostly of simple oxides on GaN. A change of insulator within one group's values was 0.63 eV off, against 1.03 eV for predicting no change, but among the metal oxides alone it was hardly better than predicting no change. Barriers for electrons failed the same check (1.6 eV off, no better than no change), and oxynitrides, the interface's own dipole and the other properties are unchecked.", "properties": {"barrier for holes": {"bar": "missed, with an error in a change of 0.63 eV, where 0.5 was allowed and predicting no change gives 1.03", "least_change_taken_as_resolved": "0.65 eV"}}, "failed": {"barrier for electrons": "an error in a change of 1.63 eV, against a bar of 0.50 and 1.60 for predicting no change"}}, "known_limit": "Against 12 measured cases on GaN and SiC, ten of this method's conduction edges were within about 0.8 eV, as often high as low. MgO's was about 3 eV too low, and that of an oxide of Al and Ti 1.5 eV too high. So a change in the barrier for electrons between insulators was no better than predicting none.", "caveats": ["By our own rule, a cell is partly crystallised if its cations' strongest Bragg peak is over half a perfect crystal's. Glassy ones have 0.15 to 0.4 of it, and some lie between.", "The hybrid's gaps of these glasses can miss those of real films by about 2 eV either way. Silica's is 9.9 eV against a measured 8.9 (Afanas'ev and Stesmans, 2000), and MgO's barriers on GaN are 2.3 eV for holes and 0.1 for electrons, against a measured 1.2 and 2.8 (Supardan and colleagues, 2019)."], "quench_ps": 13.8, "partly_crystallised": false, "gap_ev": {"r2scan": 3.322, "hse06": 4.217, "dielectric_dependent_pbe0": 4.475, "dielectric_dependent_pbe0_with_vibrations": 4.103}, "cations": {"Sc": {"anions_around": 5.778, "median_bond_angstrom": 2.141}, "Zr": {"anions_around": 5.556, "median_bond_angstrom": 2.116}}, "largest_force_left_ev_angstrom": 0.034, "structure_from_learned_potential": {"lattice_angstrom": [[11.224, 0.0, 0.0], [0.0, 11.224, 0.0], [0.0, 0.0, 11.224]], "sites_fractional": [["Sc", 0.9093, 0.0199, 0.0696], ["O", 0.3197, 0.6036, 0.0055], ["N", 0.3126, 0.9356, 0.6454], ["Sc", 0.4257, 0.2083, 0.1569], ["Sc", 0.7649, 0.4277, 0.7515], ["Sc", 0.3272, 0.8228, 0.4929], ["O", 0.2827, 0.2861, 0.246], ["Sc", 0.9613, 0.6399, 0.6203], ["Sc", 0.5916, 0.0171, 0.0503], ["O", 0.1526, 0.3303, 0.7424], ["Sc", 0.6226, 0.3128, 0.9528], ["N", 0.5788, 0.0605, 0.6261], ["Zr", 0.213, 0.9552, 0.0225], ["Sc", 0.0896, 0.7539, 0.189], ["Sc", 0.5848, 0.745, 0.4048], ["Sc", 0.5178, 0.0734, 0.4432], ["Sc", 0.8617, 0.6583, 0.2964], ["Zr", 0.0287, 0.8822, 0.435], ["Sc", 0.1733, 0.6732, 0.922], ["O", 0.6151, 0.532, 0.6471], ["O", 0.7113, 0.845, 0.7026], ["N", 0.0972, 0.0435, 0.3939], ["O", 0.2681, 0.8054, 0.1398], ["Sc", 0.9673, 0.4304, 0.3938], ["O", 0.1174, 0.0931, 0.6755], ["O", 0.6332, 0.2889, 0.7517], ["Sc", 0.4731, 0.5698, 0.9139], ["N", 0.7804, 0.6057, 0.1362], ["O", 0.3617, 0.4529, 0.5464], ["N", 0.3863, 0.2169, 0.735], ["N", 0.7449, 0.9286, 0.0764], ["O", 0.8478, 0.5884, 0.7653], ["O", 0.5683, 0.3354, 0.5015], ["O", 0.7082, 0.3288, 0.1064], ["Sc", 0.7404, 0.9036, 0.8799], ["O", 0.896, 0.9835, 0.8814], ["O", 0.0032, 0.2716, 0.4807], ["N", 0.4571, 0.2431, 0.9803], ["O", 0.5101, 0.857, 0.0944], ["Sc", 0.6543, 0.4868, 0.1986], ["O", 0.6401, 0.4832, 0.8912], ["Zr", 0.8725, 0.6098, 0.9849], ["N", 0.3598, 0.2028, 0.458], ["Zr", 0.4004, 0.3682, 0.3853], ["Sc", 0.1834, 0.6014, 0.4096], ["Zr", 0.3782, 0.6505, 0.1756], ["N", 0.8359, 0.6178, 0.4823], ["Zr", 0.1428, 0.915, 0.7188], ["O", 0.2225, 0.1075, 0.9268], ["Sc", 0.4381, 0.6173, 0.6365], ["O", 0.5347, 0.5984, 0.0992], ["O", 0.0764, 0.5123, 0.5405], ["Sc", 0.7408, 0.9697, 0.5712], ["O", 0.8402, 0.1206, 0.6563], ["O", 0.3813, 0.4821, 0.7769], ["Sc", 0.6645, 0.7552, 0.1025], ["N", 0.788, 0.401, 0.3222], ["O", 0.95, 0.8124, 0.2826], ["O", 0.9148, 0.4331, 0.9951], ["O", 0.502, 0.7016, 0.7963], ["N", 0.0315, 0.8135, 0.61], ["N", 0.0319, 0.6736, 0.0329], ["Sc", 0.0108, 0.235, 0.6479], ["N", 0.0458, 0.5686, 0.2901], ["N", 0.193, 0.8469, 0.8785], ["O", 0.5234, 0.3377, 0.251], ["O", 0.2699, 0.6585, 0.5817], ["O", 0.802, 0.373, 0.5873], ["Sc", 0.6795, 0.2317, 0.2756], ["Sc", 0.7417, 0.9621, 0.287], ["Sc", 0.6999, 0.2233, 0.5846], ["Sc", 0.5401, 0.1284, 0.7938], ["N", 0.5567, 0.0823, 0.2254], ["O", 0.6915, 0.1412, 0.9216], ["Sc", 0.9441, 0.1374, 0.3772], ["Sc", 0.4924, 0.8843, 0.7031], ["O", 0.1803, 0.3731, 0.9978], ["Sc", 0.2103, 0.4898, 0.6652], ["O", 0.7327, 0.7305, 0.9217], ["Sc", 0.248, 0.1171, 0.3332], ["O", 0.3105, 0.0555, 0.1609], ["O", 0.9434, 0.1871, 0.998], ["O", 0.3669, 0.9776, 0.3923], ["Sc", 0.2924, 0.1205, 0.6137], ["Zr", 0.707, 0.4845, 0.4728], ["O", 0.1765, 0.7781, 0.3765], ["Sc", 0.4122, 0.9205, 0.2273], ["O", 0.4313, 0.7608, 0.317], ["N", 0.4924, 0.7682, 0.561], ["Zr", 0.8927, 0.2982, 0.1301], ["O", 0.5537, 0.962, 0.8673], ["O", 0.5869, 0.5632, 0.3588], ["O", 0.0624, 0.9374, 0.1061], ["O", 0.7052, 0.1421, 0.4271], ["Sc", 0.4742, 0.3604, 0.6615], ["O", 0.0298, 0.3231, 0.2435], ["O", 0.6302, 0.9244, 0.4279], ["O", 0.1035, 0.5616, 0.7936], ["Sc", 0.6817, 0.6747, 0.7502], ["Sc", 0.0498, 0.4054, 0.8779], ["Sc", 0.8528, 0.1505, 0.843], ["N", 0.8435, 0.1336, 0.2167], ["N", 0.3024, 0.5232, 0.282], ["O", 0.7095, 0.7811, 0.276], ["Zr", 0.2925, 0.2599, 0.8874], ["O", 0.9128, 0.316, 0.7863], ["O", 0.8655, 0.9745, 0.4342], ["Sc", 0.1704, 0.4232, 0.1825]]}, "structure_after_r2scan": {"lattice_angstrom": [[10.812, 0.019, -0.156], [0.019, 11.514, 0.067], [-0.156, 0.067, 11.019]], "sites_fractional": [["Sc", 0.9456, 0.0016, 0.0663], ["O", 0.3115, 0.5366, 0.0371], ["N", 0.2802, 0.9262, 0.6566], ["Sc", 0.4415, 0.1955, 0.1439], ["Sc", 0.7368, 0.4484, 0.7585], ["Sc", 0.3328, 0.8286, 0.5057], ["O", 0.293, 0.2777, 0.2275], ["Sc", 0.925, 0.6546, 0.6055], ["Sc", 0.5904, 0.017, 0.0361], ["O", 0.1262, 0.3404, 0.7273], ["Sc", 0.6642, 0.2691, 0.9287], ["N", 0.5929, 0.0927, 0.6153], ["Zr", 0.276, 0.9199, 0.0503], ["Sc", 0.0811, 0.7603, 0.1993], ["Sc", 0.5937, 0.7474, 0.4316], ["Sc", 0.5206, 0.1095, 0.448], ["Sc", 0.8374, 0.6837, 0.2968], ["Zr", 0.0323, 0.8903, 0.4494], ["Sc", 0.1909, 0.6664, 0.9586], ["O", 0.6123, 0.5384, 0.6539], ["O", 0.7473, 0.8574, 0.6952], ["N", 0.109, 0.054, 0.4449], ["O", 0.2612, 0.745, 0.1325], ["Sc", 0.9653, 0.4444, 0.3488], ["O", 0.1086, 0.0952, 0.7378], ["O", 0.6099, 0.2979, 0.7459], ["Sc", 0.4645, 0.5328, 0.924], ["N", 0.7804, 0.6299, 0.1232], ["O", 0.3401, 0.4505, 0.5406], ["N", 0.3547, 0.1908, 0.729], ["N", 0.759, 0.9336, 0.0671], ["O", 0.8359, 0.6006, 0.762], ["O", 0.5621, 0.3417, 0.4969], ["O", 0.7471, 0.3047, 0.092], ["Sc", 0.762, 0.9167, 0.8685], ["O", 0.9452, 0.9605, 0.8683], ["O", 0.0039, 0.2978, 0.4477], ["N", 0.5157, 0.1817, 0.9759], ["O", 0.4773, 0.8778, 0.0914], ["Sc", 0.6844, 0.48, 0.1355], ["O", 0.6381, 0.4549, 0.9297], ["Zr", 0.8775, 0.6275, 0.9692], ["N", 0.3517, 0.2154, 0.46], ["Zr", 0.3978, 0.3736, 0.3747], ["Sc", 0.1727, 0.6095, 0.4255], ["Zr", 0.3924, 0.6351, 0.2143], ["N", 0.7686, 0.6594, 0.4826], ["Zr", 0.1187, 0.9044, 0.7562], ["O", 0.2625, 0.0626, 0.9482], ["Sc", 0.4357, 0.599, 0.6366], ["O", 0.5357, 0.603, 0.1002], ["O", 0.0459, 0.515, 0.5568], ["Sc", 0.7248, 0.9743, 0.5651], ["O", 0.879, 0.1623, 0.6187], ["O", 0.3767, 0.4675, 0.7694], ["Sc", 0.6511, 0.7585, 0.082], ["N", 0.7767, 0.4376, 0.3085], ["O", 0.93, 0.8433, 0.2781], ["O", 0.9163, 0.4539, 0.9978], ["O", 0.4834, 0.6745, 0.8196], ["N", 0.0202, 0.8133, 0.6204], ["N", 0.0277, 0.7057, 0.028], ["Sc", 0.9723, 0.3337, 0.6156], ["N", 0.0148, 0.6166, 0.3205], ["N", 0.2443, 0.8234, 0.8823], ["O", 0.532, 0.3319, 0.2343], ["O", 0.2634, 0.6591, 0.5903], ["O", 0.7991, 0.4013, 0.5866], ["Sc", 0.6975, 0.2343, 0.2591], ["Sc", 0.7599, 0.9572, 0.2746], ["Sc", 0.7049, 0.238, 0.5934], ["Sc", 0.5228, 0.1103, 0.7841], ["N", 0.5851, 0.0826, 0.2221], ["O", 0.7354, 0.1067, 0.8593], ["Sc", 0.9319, 0.1406, 0.4201], ["Sc", 0.4093, 0.8392, 0.7771], ["O", 0.1707, 0.328, 0.9779], ["Sc", 0.2006, 0.5004, 0.6787], ["O", 0.7232, 0.7443, 0.9079], ["Sc", 0.2474, 0.1192, 0.3312], ["O", 0.3355, 0.0423, 0.1885], ["O", 0.9824, 0.1627, 0.9801], ["O", 0.371, 0.9937, 0.421], ["Sc", 0.254, 0.0925, 0.5915], ["Zr", 0.6825, 0.4918, 0.4579], ["O", 0.1775, 0.788, 0.3863], ["Sc", 0.4709, 0.9339, 0.2705], ["O", 0.4249, 0.7715, 0.3372], ["N", 0.5007, 0.7671, 0.5986], ["Zr", 0.9321, 0.2719, 0.109], ["O", 0.5421, 0.9457, 0.8558], ["O", 0.5316, 0.5684, 0.3742], ["O", 0.1073, 0.9326, 0.1238], ["O", 0.7234, 0.1699, 0.4245], ["Sc", 0.4368, 0.3312, 0.6476], ["O", 0.0467, 0.3712, 0.2069], ["O", 0.6149, 0.937, 0.42], ["O", 0.1139, 0.5611, 0.8242], ["Sc", 0.6619, 0.707, 0.7279], ["Sc", 0.0393, 0.4104, 0.878], ["Sc", 0.9152, 0.1338, 0.8044], ["N", 0.8863, 0.1347, 0.222], ["N", 0.283, 0.5149, 0.2939], ["O", 0.6739, 0.7953, 0.2635], ["Zr", 0.2209, 0.1988, 0.85], ["O", 0.8849, 0.3221, 0.7976], ["O", 0.8611, 0.9745, 0.444], ["Sc", 0.2128, 0.4134, 0.1427]]}, "run_times": ["r²SCAN and HSE06 on the channel's crystal in our DFT code (8 atoms): 8 s on 16 vCPUs (Intel Xeon).", "melt, quench and vibrations of the glass with PET-MAD, 6 runs (108 atoms): 1,032 to 2,112 s each on 4 vCPUs (AMD EPYC, Intel Xeon).", "r²SCAN relaxation of the glass in our DFT code, 6 runs (108 atoms): 153 to 685 s each on 16 vCPUs (Intel Xeon).", "levels of the glass in our DFT code, once with HSE06 and twice with dielectric-dependent PBE0, 6 runs (108 atoms): 438 to 894 s each on 16 vCPUs (Intel Xeon).", "melt and quench of the insulator on the channel with PET-MAD, 10 runs (286 atoms): 1,206 to 2,056 s each on 16 vCPUs (AMD EPYC, Intel Xeon).", "r²SCAN relaxation of the stack in our DFT code, 10 runs (382 atoms): 222 to 568 s each on 16 vCPUs (Intel Xeon)."]}